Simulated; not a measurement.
{"formula": "ZrS2", "space_group": "P-3m1", "property": "infrared spectrum", "method": {"name": "r²SCAN+rVV10, from the harmonic vibrations at Γ and the Born charges, with the response to a field in r²SCAN", "program": "dft", "known_error": "In our tests of r²SCAN on 200 measured infrared and Raman lines of 41 crystals, half of the frequencies were within 1.6% and nine in ten within 7%, soft ones worst, but no intensity was compared with a measurement."}, "notes": ["By symmetry, the optical modes are A1g + Eg, seen in Raman spectra alone; and A2u + Eu, seen in infrared spectra alone.", "The lines are at their harmonic, transverse frequencies. Stability away from Γ wasn't calculated. Intensities are areas, averaged over directions and for a mole of the formula as it's written. A relative one has the largest as 100, and is null where symmetry forbids the line. Brackets give the direction of the field that is absorbed. Only the main shares of the kinetic energy are given. A line with no motion named may still stretch bonds.", "The remaining notes are on the crystal's structure and ground state.", "The gap in r²SCAN+rVV10 is typically 20 to 30% too narrow, by our tests."], "values": {"infrared_active_lines": 2, "strongest_line_cm-1": 163, "its_intensity_km_per_mol": 2357, "total_intensity_km_per_mol": 2459, "highest_polar_longitudinal_frequency_cm-1": 350, "lines": [{"frequency_cm-1": 163, "symmetry": "Eu (⊥ c)", "relative_intensity": 100, "raman_active": false, "kinetic_energy": "S 59%, Zr 41%", "motion": "stretches Zr–S"}, {"frequency_cm-1": 255, "symmetry": "Eg", "relative_intensity": null, "raman_active": true, "kinetic_energy": "S 100%"}, {"frequency_cm-1": 323, "symmetry": "A1g", "relative_intensity": null, "raman_active": true, "kinetic_energy": "S 100%"}, {"frequency_cm-1": 328, "symmetry": "A2u (∥ c)", "relative_intensity": 4, "raman_active": false, "kinetic_energy": "S 59%, Zr 41%"}]}, "structure": {"cell": {"a": 3.674, "c": 5.86}, "sites": [["Zr", "1a", 0, 0, 0], ["S", "2d", "1/3", "2/3", 0.2462]], "relaxed_in": "r²SCAN+rVV10", "starting_structure": "a calculated one from the Materials Project"}, "ground_state": {"method": "r²SCAN+rVV10", "program": "dft", "energy_above_hull_meV_per_atom": 0, "magnetic_order": "none"}, "notes_on_the_results": {"notes": ["The Born charges, as means over directions and each element's atoms, are 5.16 for Zr and −2.58 for S."]}, "run_times": {"this_property": ["r²SCAN+rVV10 finite-difference Γ-point phonons with their ground state (3 atoms, 288 k-points): 45 s on 4 vCPUs (AMD EPYC).", "r²SCAN DFPT permittivity and Born charges with their ground state (3 atoms, 288 k-points, 288-point k-mesh for the field's response in a reduced basis): 66 s on 4 vCPUs (AMD EPYC).", "Together these used 7.4 vCPU-minutes."]}}